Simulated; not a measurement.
{"formula": "Ti3Rh2Cu", "space_group": "P4/mmm", "property": "electric field gradients and quadrupole couplings", "method": {"name": "r²SCAN", "program": "dft", "known_error": "In our tests on 74 crystals, none a known magnet or with a U, 83 quadrupole couplings lay typically 10% from the measured ones, but small ones can be far off, and in four salts with nearly degenerate d orbitals Fe's Mössbauer splittings were mostly 1.6 to 3 times too large."}, "notes": ["The gradients are for atoms at rest. Vzz is the tensor's principal value of largest size. A coupling is the size of eQVzz/h, for the isotope's tabulated quadrupole moment Q (Stone, IAEA, INDC(NDS)-0833, 2021). A site's number counts its element's sites in the structure's order.", "The gradients are those of the magnetic state, whose order, uneven filling of the orbitals or slight distortion can give a site a gradient or an asymmetry that the structure's symmetry forbids. Where it makes a site's atoms differ, the largest is given. An NQR line leaves out the hyperfine field of that order, which would split it."], "caution": "Some of these results are doubtful; see the notes after them.", "structure": {"cell": {"a": 3.02, "c": 9.6}, "sites": [["Ti", "1a", 0, 0, 0], ["Ti", "2g", 0, 0, 0.3366], ["Rh", "2h", 0.5, 0.5, 0.1641], ["Cu", "1d", 0.5, 0.5, 0.5]], "relaxed_in": "r²SCAN", "starting_structure": "a calculated one from the Alexandria database"}, "values": {"sites": {"Ti1": {"Vzz_1e21_V_per_m2": 0.2, "asymmetry": 0.0, "isotope": "49Ti", "quadrupole_coupling_size_MHz": 1.18, "highest_NQR_line_MHz": 0.252}, "Ti2": {"Vzz_1e21_V_per_m2": 0.36, "asymmetry": 0.0, "isotope": "49Ti", "quadrupole_coupling_size_MHz": 2.15, "highest_NQR_line_MHz": 0.461}, "Rh": {"Vzz_1e21_V_per_m2": null}, "Cu": {"Vzz_1e21_V_per_m2": 3.78, "asymmetry": 0.0, "Vzz_axis": "along c", "isotope": "63Cu", "quadrupole_coupling_size_MHz": 20.1, "highest_NQR_line_MHz": 10.1}}}, "ground_state": {"method": "r²SCAN", "program": "dft", "energy_above_hull_meV_per_atom": 51, "magnetic_order": "antiferromagnetic"}, "notes_on_the_results": {"notes": ["In 10²¹ V/m², Vzz comes out as −0.25 (asymmetry 0.00) at Rh. That isn't given as a value, since it changes much with the k-points.", "By Löwdin's projections, Cu's d orbitals hold 9.65 electrons, and dxy + dx²−y² − (dxz + dyz)/2 − dz² is +0.01, with z along the axis of Vzz. These counts move charge from anions to cations, so they compare only between sites with like neighbours, and to about 0.03 electron. A positive imbalance makes Vzz more positive, but uneven p orbitals, which aren't counted, often outweigh it.", "At Ti1 and Ti2, a coarser mesh of k-points may change the gradient by up to a quarter, or by 0.04 × 10²¹ V/m² where it is small.", "The remaining notes are on the crystal's structure and ground state.", "DFT often gives a metal weak moments that the real one lacks, so this one's may not be real."]}, "run_times": {"this_property": ["r²SCAN single point with electric field gradients, 2 runs (12 atoms, spin-polarised): 12 s (512 k-points) and 25 s (1,156 k-points) on 16 vCPUs (AMD EPYC).", "r²SCAN single point (12 atoms, 512 k-points, spin-polarised): 47 s on 16 vCPUs (Intel Xeon).", "Together these used 22 vCPU-minutes."]}}